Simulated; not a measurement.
{"formula": "U2Os3Si5", "space_group": "C2/c", "property": "Bader charges", "method": {"name": "r²SCAN, with Bader's analysis of the density", "program": "our DFT code", "known_error": "In our tests on over 100 crystals, our DFT code's and VASP's mean charges of an element differed by 0.01 e in the median, and by about 0.3 e at most, in perchlorates, where our DFT code's match a calculation with all the electrons."}, "notes": ["Sites are numbered by element in the order of the structure's list, and are given only where an element's atoms differ by 0.05 e or more.", "A Bader charge is not an oxidation state: in a salt it's usually smaller, and in an alloy it also counts how the atoms share the space.", "Our own script averages the atoms' charges, and gives any maximum of the density on a bond between two like atoms of a non-metal or metalloid to those atoms.", "Electrons between the atoms, as in an electride, count as an atom's unless the density has a maximum there.", "The values leave out spin–orbit coupling.", "The remaining notes are on the crystal's structure and ground state.", "A partly filled 5f shell has several states in r²SCAN, and a calculation can end in one that is up to 0.1 eV per atom above the lowest, with another gap and another ranking of the magnetic orders. In our tests, r²SCAN's volumes for metals with moments on uranium ran from 4% too small to 7% too large.", "DFT can miss strong correlation in the 5f bands of uranium, so the real states at the Fermi level may be quite different.", "r²SCAN can give a metal moments that are too large, or that the real one lacks, and can choose the wrong order."], "caution": "The crystal's structure or ground state is in some doubt; see the notes after the results.", "values": {"mean_charges_e": {"U": 1.62, "Os": -1.61, "Si": 0.32}, "charges_of_unlike_sites_e": {"Os1": -1.42, "Os2": -1.71, "Si1": 0.46, "Si2": 0.02, "Si3": 0.54, "Si4": 0.29}, "mean_basin_volumes_Å3": {"U": 19.4, "Os": 21.1, "Si": 12.8}}, "structure": {"cell": {"a": 11.176, "b": 11.763, "c": 5.821, "beta": 119.66}, "sites": [["U", "8f", 0.233, 0.1358, 0.2383], ["Os", "4e", 0, 0.5016, 0.25], ["Os", "8f", 0.101, 0.1437, 0.6388], ["Si", "4e", 0, 0.0154, 0.25], ["Si", "4e", 0, 0.2736, 0.25], ["Si", "4e", 0, 0.7058, 0.25], ["Si", "8f", 0.1618, 0.4004, 0.1664]], "relaxed_in": "r²SCAN", "starting_structure": "a calculated one from the Materials Project"}, "ground_state": {"method": "r²SCAN", "program": "our DFT code", "energy_above_hull_meV_per_atom": 0, "magnetic_order": "antiferromagnetic"}, "notes_on_the_results": {"notes": ["The remaining notes are on the crystal's structure and ground state.", "The ground state's moments on uranium are the spins alone, without the orbital moments that spin–orbit coupling brings. The real moments on uranium, and their order, may be quite different, and in many such metals they vanish.", "Spin–orbit coupling takes the ground state's density of states at the Fermi level from 0.49 to 0.77 per eV per atom. So large a change may come from a sharp peak, and is then unreliable."]}, "run_times": {"this_property": ["Our DFT code, r²SCAN single point with Bader charges (20 atoms, 288 k-points, spin-polarised): 11 min on 32 vCPUs (AMD EPYC)."]}}